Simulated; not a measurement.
{"formula": "Fr2TlGaCl6", "space_group": "Fm-3m", "property": "relaxed structure and formation energy", "method": {"name": "r²SCAN+rVV10", "program": "our DFT code", "known_error": "On compounds with a large volume per atom in our tests, it missed measured formation enthalpies by 0.06 eV per atom and volumes by 1.7% on average."}, "notes": ["A learned potential took the relaxation's first steps, and DFT finished it. No distortion of lower symmetry was looked for, except any that an order of spins or orbitals brings, so the crystal may be unstable against one.", "The values with spin–orbit coupling rest on a further run, with no atom moved. All the others leave it out. In our tests on six compounds, our DFT code and VASP differed by 0.01 eV per atom on average in the coupling's effect on the formation energy.", "The hull is built from a list of measured and predicted phases of these elements, in the same method. Most of those were relaxed by a learned potential and then loosely by DFT, which in a few left the potential's cell as it was.", "Our list of phases has no other structure of this formula, so none was compared.", "Nearly all the compounds of Fr from which the hull is built are copies of like elements' compounds, so a missing competing phase is likelier than usual.", "Francium has no stable isotope, so this crystal is radioactive.", "Without spin–orbit coupling, the gap in r²SCAN+rVV10 of a halide of Tl or Pb is typically about 10% too narrow."], "values": {"formation_energy_eV_per_atom": -1.771, "energy_above_hull_meV_per_atom": 21, "band_gap_eV": 2.78, "gap_is_direct": false, "least_direct_gap_eV": 3.45, "density_g_per_cm3": 4.99, "volume_Å3_per_atom": 31.07, "magnetic_order": "none", "formation_energy_with_spin_orbit_eV_per_atom": -1.753, "band_gap_with_spin_orbit_eV": 2.69, "least_direct_gap_with_spin_orbit_eV": 3.36, "dimensions_of_bonding": 3, "is_polar": false, "nearest_neighbours_Å": {"Ga–Cl": 2.37, "Tl–Cl": 3.0, "Fr–Cl": 3.81}, "neighbours": {"Fr": "12 Cl at 3.81 Å [FrCl₁₂ cuboctahedron]", "Tl": "6 Cl at 3.00 Å [TlCl₆ octahedron]", "Ga": "6 Cl at 2.37 Å [GaCl₆ octahedron]", "Cl": "1 Ga at 2.37 Å, 1 Tl at 3.00 Å (Ga–Cl–Tl 180°) and 4 Fr at 3.81 Å"}, "lowest_mixture_of_other_formulas": [{"formula": "FrGaCl4", "space_group": "Pnma", "share_of_atoms": 0.6, "formation_energy_eV_per_atom": -1.826, "structure_is_by_analogy": true}, {"formula": "FrCl", "space_group": "Pm-3m", "share_of_atoms": 0.2, "formation_energy_eV_per_atom": -2.266, "structure_is_by_analogy": true}, {"formula": "TlCl", "space_group": "Pm-3m", "share_of_atoms": 0.2, "formation_energy_eV_per_atom": -1.214, "structure_is_from": "the Materials Project"}], "energy_above_that_mixture_meV_per_atom": 21}, "structure": {"cell": {"a": 10.752}, "sites": [["Fr", "8c", 0.25, 0.25, 0.25], ["Tl", "4a", 0, 0, 0], ["Ga", "4b", 0.5, 0.5, 0.5], ["Cl", "24e", 0.2792, 0, 0]], "relaxed_in": "r²SCAN+rVV10", "before_relaxation": {"source": "a guess, made by putting other elements into another crystal's structure, with its cell estimated from like compounds, by learned potentials and a fit to DFT's volumes", "space_group": "Fm-3m", "cell": {"a": 10.931}, "sites": [["Fr", "8c", 0.25, 0.25, 0.25], ["Tl", "4a", 0, 0, 0], ["Ga", "4b", 0.5, 0.5, 0.5], ["Cl", "24e", 0.28, 0, 0]]}}, "notes_on_the_results": {"notes": ["Through its 6 Cl, Tl shares corners with 6 Ga. Through its 6 Cl, Ga shares corners with 6 Tl. That count leaves out Fr.", "The formation energy is relative to bcc Fr (a calculated form, as the solid has never been made), hcp Tl, α-Ga and Cl₂ molecules.", "The relaxed crystal is itself among the listed phases, one built by analogy with a form of Cs₂TlGaCl₆.", "No moments survive from a start with parallel spins.", "The band gap is indirect, from X to L. The least direct gap lies at a point near k = (0.71, 0.54, 0.25). Here k is in the reciprocal axes of the conventional cell."]}, "run_times": {"relaxation_and_ground_state": ["The learned potential PET-MAD, first guess at the structure, which DFT may not use (10 atoms): 12 s on 4 vCPUs (AMD EPYC).", "Our DFT code, r²SCAN+rVV10 single point, 2 runs (10 atoms, 3×3×3 k-mesh): 20 s and 68 s (spin-polarised) on 4 vCPUs (Intel Xeon).", "Our DFT code, r²SCAN+rVV10 relaxation (10 atoms, 3×3×3 k-mesh, 5 steps): 50 s on 4 vCPUs (Intel Xeon).", "Our DFT code, r²SCAN+rVV10 relaxation (10 atoms, 5×5×5 k-mesh, 2 steps): 22 s on 16 vCPUs (Intel Xeon).", "Our DFT code, r²SCAN+rVV10 single point with band energies, 3 runs (10 atoms, 3×3×3 k-mesh): from 16 s (bands at 22 k-points) to 17 s (bands at 30 k-points) on 4 vCPUs, summing to 50 s.", "Our DFT code, r²SCAN+rVV10+SOC single point with band energies (10 atoms, 3×3×3 k-mesh, bands at 9 k-points): 40 s on 16 vCPUs (Intel Xeon).", "Together these used 30 vCPU-minutes."]}}